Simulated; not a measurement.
{"formula": "V4SbSe8", "space_group": "I-4m2", "property": "magnetic ground state among collinear orders", "method": {"name": "r²SCAN", "program": "dft", "known_error": "On metals of V to Ni other than oxides and halides in our tests, it told rightly whether a magnet has a net moment or is an antiferromagnet in 82 of 96, made strong magnets' net moments 14% too large on average, and gave moments to 13 of 22 that have no magnetic order. Its competing phases and elements may have used any of our builds. Put on one zero, their energies agreed within 0.13 meV per atom in nine of ten, but about one magnetic run in fifty ended in another state."}, "notes": ["The moments are spins alone, and a site's is that within a sphere whose radius is about 0.4 of its atom's shortest bond.", "A label such as Se2 counts that element's sites, in the structure's order.", "The values with spin–orbit coupling rest on a further run, with no atom moved and the spins started along c. All the others leave it out.", "The polarisation is averaged over about 0.1 eV.", "Moments that are too large can reverse the polarisation's sign, as they do in iron.", "In our tests r²SCAN made most magnetic metals' net moments too large, a few by over half. A weak moment can be several times too large, and even a large one may not be real.", "Without a U, r²SCAN can turn an insulating sulfide or selenide with moments into a metal, as r²SCAN did GaV₄S₈ in our tests, though most such metals had no gap in HSE06 either."], "caution": "Some of these results are doubtful; see the notes after them.", "structure": {"cell": {"a": 7.605, "c": 10.323}, "sites": [["V", "8i", 0.2257, 0, 0.3983], ["Sb", "2a", 0, 0, 0], ["Se", "8i", 0.2376, 0, 0.633], ["Se", "8i", 0.2897, 0, 0.1408]], "relaxed_in": "r²SCAN", "starting_structure": "a calculated one from the Alexandria database"}, "values": {"magnetic_order": "ferromagnetic", "kind_of_order_is_decided_in_this_method": true, "net_moment_μB_per_formula_unit": 7.84, "magnetisation_T": 0.31, "site_moments_μB": {"V": 1.83, "Sb": 0.04, "Se2": -0.08, "Se1": -0.12}, "spin_polarisation_at_fermi_level_percent": 58, "with_spin_orbit": {"sizes_of_spin_moments_μB": {"V": 1.83}, "net_spin_moment_μB_per_formula_unit": 7.8}, "without_it_on_the_same_k_points": {"sizes_of_spin_moments_μB": {"V": 1.83}, "net_spin_moment_μB_per_formula_unit": 7.8}, "list_of_orders_from_another_structure_or_filling": [{"order": "parallel spins", "energy_meV_per_magnetic_atom": 0}, {"order": "spins opposed in none of the V–V pairs at 3.21 Å, none at 4.17 Å and all at 4.25 Å", "energy_meV_per_magnetic_atom": 23}, {"order": "spins opposed in none of the V–V pairs at 3.21 Å, all at 4.17 Å and half at 4.25 Å", "energy_meV_per_magnetic_atom": 26}, {"order": "spins opposed in half of the V–V pairs at 3.21 Å, none at 4.17 Å and none at 4.25 Å", "energy_meV_per_magnetic_atom": 125}, {"order": "spins opposed in all of the V–V pairs at 3.21 Å, none at 4.17 Å and none at 4.25 Å", "energy_meV_per_magnetic_atom": 222}]}, "ground_state": {"method": "r²SCAN", "program": "dft", "energy_above_hull_meV_per_atom": 39}, "notes_on_the_results": {"notes": ["By their coarse meshes of k-points, the list's energies can be several meV off.", "The runs in the list of orders had another structure, spin state or filling of the orbitals than the ground state, so their energies don't measure the coupling of its spins.", "The crystal's relaxation began in space group F-43m with 13 atoms in the primitive cell, and didn't keep that symmetry.", "This is the lowest state found from 22 collinear starts. The list's distances and energies, per V, are from rougher runs with fewer k-points, on one structure close to the final one. With the two compared states relaxed and with the full k-points, the best other state lies 23 meV per V higher. The list leaves out further states, from +157 up.", "The starting structure's symmetry leaves electrons in a partly filled degenerate level, so strains that split it were tried too, and led to this state.", "Parallel spins gain 28 meV per V on leaving the crystal's symmetry, under which the electrons share a degenerate level's orbitals equally. That comes from filling some of those orbitals rather than others, together with the distortion, and mostly from the filling if the atoms hardly move."]}}